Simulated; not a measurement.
{"formula": "CuAlF6", "space_group": "R-3", "property": "infrared spectrum", "method": {"name": "r²SCAN, from the harmonic vibrations at Γ and the Born charges, with those charges from Berry phases, and with the electronic permittivity in HSE06", "program": "dft", "known_error": "In our tests of r²SCAN on 200 measured infrared and Raman lines of 41 crystals, half of the frequencies were within 1.6% and nine in ten within 7%, soft ones worst, but no intensity was compared with a measurement; none of those tests was on a magnet."}, "notes": ["In our tests HSE06's electronic permittivity was 5% below the measured one in MnO, and 7 to 25% below PBEsol+U's in four oxides.", "By symmetry, the optical modes are 3Ag + 3Eg, seen in Raman spectra alone; and 4Au + 4Eu, seen in infrared spectra alone.", "Only a few kinds of bond are examined in naming a mode's motion, so it may also stretch others.", "The lines are at their harmonic, transverse frequencies. Stability away from Γ wasn't calculated. Intensities are areas, averaged over directions and for a mole of the formula as it's written. A relative one has the largest as 100, and is null where symmetry forbids the line. Brackets give the direction of the field that is absorbed. Only the main shares of the kinetic energy are given.", "The remaining notes are on the crystal's structure and ground state.", "r²SCAN can choose the wrong magnetic order, or give one to a crystal that really has none."], "caution": "The crystal's structure or ground state is in some doubt; see the notes after the results.", "structure": {"cell": {"a": 4.801, "c": 12.782}, "sites": [["Cu", "3a", 0, 0, 0], ["Al", "3b", 0, 0, 0.5], ["F", "18f", 0.0078, 0.3796, 0.248]], "relaxed_in": "r²SCAN", "starting_structure": "a calculated one from the Alexandria database"}, "values": {"infrared_active_lines": 8, "strongest_line_cm-1": 583, "its_intensity_km_per_mol": 1253, "total_intensity_km_per_mol": 3196, "highest_polar_longitudinal_frequency_cm-1": 735, "lines": [{"frequency_cm-1": 162, "symmetry": "Eg", "relative_intensity": null, "raman_active": true, "kinetic_energy": "F 100%"}, {"frequency_cm-1": 211, "symmetry": "Eu (⊥ c)", "relative_intensity": 3, "raman_active": false, "kinetic_energy": "F 95%"}, {"frequency_cm-1": 247, "symmetry": "Ag", "relative_intensity": null, "raman_active": true, "kinetic_energy": "F 100%"}, {"frequency_cm-1": 261, "symmetry": "Au (∥ c)", "relative_intensity": 12, "raman_active": false, "kinetic_energy": "F 68%, Cu 32%"}, {"frequency_cm-1": 290, "symmetry": "Au (∥ c)", "relative_intensity": 11, "raman_active": false, "kinetic_energy": "F 82%, Al 16%"}, {"frequency_cm-1": 297, "symmetry": "Eu (⊥ c)", "relative_intensity": 28, "raman_active": false, "kinetic_energy": "F 47%, Cu 36%, Al 17%"}, {"frequency_cm-1": 326, "symmetry": "Ag", "relative_intensity": null, "raman_active": true, "kinetic_energy": "F 100%"}, {"frequency_cm-1": 351, "symmetry": "Eg", "relative_intensity": null, "raman_active": true, "kinetic_energy": "F 100%"}, {"frequency_cm-1": 455, "symmetry": "Eu (⊥ c)", "relative_intensity": 30, "raman_active": false, "kinetic_energy": "Al 52%, F 24%, Cu 24%"}, {"frequency_cm-1": 459, "symmetry": "Au (∥ c)", "relative_intensity": 4, "raman_active": false, "kinetic_energy": "Al 48%, Cu 31%, F 20%"}, {"frequency_cm-1": 475, "symmetry": "Eg", "relative_intensity": null, "raman_active": true, "kinetic_energy": "F 100%", "motion": "stretches Cu–F and Al–F"}, {"frequency_cm-1": 570, "symmetry": "Au (∥ c)", "relative_intensity": 68, "raman_active": false, "kinetic_energy": "F 74%, Al 22%", "motion": "stretches Al–F"}, {"frequency_cm-1": 583, "symmetry": "Eu (⊥ c)", "relative_intensity": 100, "raman_active": false, "kinetic_energy": "F 78%, Al 18%", "motion": "stretches Al–F and Cu–F"}, {"frequency_cm-1": 636, "symmetry": "Ag", "relative_intensity": null, "raman_active": true, "kinetic_energy": "F 100%", "motion": "stretches Cu–F and Al–F"}]}, "ground_state": {"method": "r²SCAN", "program": "dft", "energy_above_hull_meV_per_atom": 37, "magnetic_order": "ferromagnetic"}, "notes_on_the_results": {"notes": ["The Born charges, as means over directions and each element's atoms, are 2.59 for Cu, 3.66 for Al and −1.04 for F. A line's dipole needn't follow from the mean Born charges, since their principal values run from −1.87 to −0.60 for F.", "The remaining notes are on the crystal's structure and ground state.", "Without a U, the gap in r²SCAN of a compound with moments on an open d shell can be several times too narrow."]}, "run_times": {"this_property": ["r²SCAN finite-difference Γ-point phonons with their ground state (8 atoms, 6×6×6 k-mesh, spin-polarised): 1.9 min on 16 vCPUs (Intel Xeon).", "r²SCAN single point with Berry-phase polarisation, 9 runs (8 atoms, 6×6×6 k-mesh, spin-polarised): 5 to 15 s each on 4 vCPUs (AMD EPYC), summing to 2.0 min.", "HSE06 single point (8 atoms, 4×4×4 k-mesh, spin-polarised): 10 s on 16 vCPUs (Intel Xeon).", "HSE06 DFPT permittivity and Born charges with their ground state (8 atoms, 4×4×4 k-mesh, further k-points of its own for the field's response, spin-polarised): 1.7 min on 16 vCPUs (Intel Xeon).", "Together these used 67 vCPU-minutes."]}}